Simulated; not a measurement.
{"formula": "La7Co2Bi3", "space_group": "Cmmm", "property": "a calculation that gave no result", "of": {"calculation": "magnetocrystalline anisotropy", "settings": {"functional": "r2SCAN", "self-consistent": false}}, "method": {"name": "magnetocrystalline anisotropy, for the crystal as relaxed in r²SCAN+rVV10", "program": "dft"}, "notes": ["The remaining notes are on the crystal's structure and ground state.", "r²SCAN puts the magnetic metals Cr, Fe and Co too low in energy beside many of their compounds, so one that has been made can seem unstable, most of all where that element is among its competing phases."], "caution": "The crystal's structure or ground state is in some doubt; see the notes after the results.", "structure": {"cell": {"a": 5.234, "b": 27.595, "c": 4.977}, "sites": [["La", "2a", 0, 0, 0], ["La", "4i", 0, 0.2057, 0], ["La", "4i", 0, 0.3994, 0], ["La", "4j", 0, 0.0995, 0.5], ["Co", "4i", 0, 0.1005, 0], ["Bi", "2c", 0.5, 0, 0.5], ["Bi", "4j", 0, 0.3105, 0.5]], "relaxed_in": "r²SCAN+rVV10", "starting_structure": "a calculated one from the Alexandria database"}, "ground_state": {"method": "r²SCAN+rVV10", "program": "dft", "energy_above_hull_meV_per_atom": 77, "magnetic_order": "ferromagnetic", "kind_of_order_is_decided_in_this_method": false}, "notes_on_the_results": {"notes": ["The anisotropy is not settled, since the spins' response to spin–orbit coupling could not be solved.", "The remaining notes are on the crystal's structure and ground state.", "The magnetic order is undecided, since a rougher run with opposed spins, which are slight within the atomic spheres, ended near or below parallel spins and wasn't followed up. DFT often gives a metal weak moments that the real one lacks, so this one's may not be real."]}, "run_times": {"this_calculation": ["r²SCAN single point with force-theorem magnetic anisotropy, stopped by an error (12 atoms, 100 k-points, spin-polarised): 76 s on 16 vCPUs (AMD EPYC)."]}}